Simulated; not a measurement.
{"property": "formation energy and charge levels of a defect in a 2D semiconductor or insulator", "host": "monolayer phosphorene (black phosphorus)", "formula": "P", "defect": "Se on a site of P", "symbol": "Se_P", "series": ["Atoms on a site of P, in monolayer phosphorene, with what is put in changing", "Monolayers with Se on the site of an atom, with the host changing"], "method": "Plane-wave PAW DFT in our DFT code, on a free-standing monolayer that repeats only in its plane, with no symmetry and no vibrations. r²SCAN+rVV10 made 86 rough relaxations in a cell of 48 sites at one k-point, from different sites, remade bonds, random moves and net spins, and from the lowest neutral shapes among 120 relaxations in the learned potential PET-MAD and in another. r²SCAN+rVV10 relaxed the lowest few at each charge in the main cell of 144 sites at Γ, and HSE06, which has no dispersion here, relaxed the lowest few of those, and each charge's shape at the next. r²SCAN+rVV10 also tried HSE06's lowest. rev-vdW-DF2 relaxed only r²SCAN+rVV10's lowest, or failing that HSE06's. Each of these three functionals has its own lattice, which is held. Forces were brought under 0.025 eV/Å. The charges from −2 to +2 were tried. The screened hybrid is a single point on HSE06's structure. It is r²SCAN with a share of exact exchange that follows the sheet's calculated screening, from 7% at short range to 100% at long range. Spin–orbit coupling is only in the values that name it, which are single points with any moment along the normal. Each listed charge's lowest state in the main cell was tested by our DFT code's search for lower electronic states. A charged cell is corrected to a lone defect by our own form of the dielectric-slab correction (after Komsa and others, Phys. Rev. X 4, 031044), with r²SCAN+rVV10's static polarisabilities and the far atoms' potentials.", "lab_check_and_known_error": "This kind missed its lab check for levels, sites and ionisation energies, and passed it for the type of doping. The levels were measured by tunnelling in Mo and W dichalcogenides on substrates, while these sheets are free, and are themselves uncertain by 0.1 to 0.35 eV. With spin–orbit shifts added, HSE06's one-electron levels missed 21 measured depths by 0.30 eV on average (14% of the gap, against a mark of 10%), mostly by being shallower, and ordered 87% of clearly different pairs rightly. Its charge transition levels missed 12 by 0.29 eV (15%), the screened hybrid's by 0.27 (14%), and both ordered only 55% rightly. HSE06 had the measured type of doping in 24 of 26 cases, and the site, shape or spin in 10 of 14, some of them measured on thicker crystals, and two hosts' ionisation energies missed by 3% on average. Before doubtful measurements were set aside those were 25 of 29, 10 of 15 and, for three hosts, 6%. No formation energy was checked against a measurement. In r²SCAN+rVV10, and mostly in Mo and W dichalcogenides, a cell about twice as large moved formation energies and levels by 0.02 eV on average (under 1% of the mean energy or gap), though a shallow carrier's can move by 0.2. In that functional VASP repeated 49 formation energies to 0.02 eV on average (0.7% of their mean size), and 99 levels to under 0.01 eV (0.3% of the gap). In 59 cases from across this kind, a search with three times the starts found an HSE06 state that was over 0.1 eV lower (4% of a typical gap) at 10 of 195 charges, by up to 0.85 eV, though at none in a Mo or W dichalcogenide.", "definitions": "A defect counts as named while its guests stay near their sites and no other atom leaves its own by most of a bond. Other defects of the same atoms, such as swaps, weren't searched in full. Charge transition levels are thermodynamic, between the lowest shapes and spins found at each charge, and include the weakly screened energy of charging a sheet in vacuum. Of the band gaps, only the screened hybrid's and G₀W₀'s have that energy too, so a level just beyond another method's edge (a negative depth) can be inside a free sheet's gap. The screened hybrid's depths can be a few tenths of an eV too large, as its gap is mostly wider than G₀W₀'s and lacks spin–orbit coupling. A substrate or a dielectric would narrow the gap, and make donors and acceptors shallower. A carrier spreads over the cell if its mean weight on the outer half of the atoms is over 60% of that on all. A charge that is only such a carrier isn't counted, and a method that doesn't hold a charge has no value for its levels. A defect that is positive at mid-gap acts as a donor, and one that is negative as an acceptor, while a neutral one may still be a deep trap. There two charges are given where a level lies within 0.1 eV, and a neutral defect's spread carrier counts as given up. The screening length is 2π times the in-plane polarisability. One-electron levels are Kohn–Sham eigenvalues above that method's valence band, aligned by the far atoms with no charge correction. They're among the ten bands on either side of the last filled one, less those that spread over the cell. Without spin or spin–orbit coupling each holds two electrons. HSE06's solid reservoirs have r²SCAN+rVV10's cells, which are scaled to its own minimum unless they hold layers, chains or molecules. In a limit that is rich in one of the host's elements, the monolayer sets the other's, and no further compound is considered. A method in which the monolayer is unstable against its elements has no such limits. Heights count from the bent sheet, and nearest atoms are in Å from the defect's middle, with z along the normal. Moments are Hirshfeld's. A small v is a vacancy.", "notes": ["At the charge +2, r²SCAN+rVV10 didn't hold a further hole at the defect.", "In r²SCAN+rVV10 the level to the charge -2 lies well inside the conduction band, and isn't listed.", "In HSE06 the charge -1 is stable over less than 0.15 eV, which is within the method's error."], "host_values": {"lattice_constants_Å": {"HSE06": [3.284, 4.583], "r²SCAN+rVV10": [3.288, 4.587], "rev-vdW-DF2": [3.309, 4.541]}, "bonds_in_HSE06_Å": {"P–P": [2.2, 2.23]}, "band_gap_eV": {"HSE06": 1.6, "screened hybrid": 2.15, "r²SCAN+rVV10": 1.03, "rev-vdW-DF2": 0.78, "r²SCAN+rVV10 with spin–orbit coupling": 1.03, "G₀W₀ from r²SCAN, on HSE06's structure": 2.18}, "valence_band_from_the_vacuum_eV": {"HSE06": -5.46, "screened hybrid": -5.76, "r²SCAN+rVV10": -5.2, "rev-vdW-DF2": -5.16, "r²SCAN+rVV10 with spin–orbit coupling": -5.2}, "static_screening_length_in_r²SCAN+rVV10_Å": 32.4}, "formation_energy_when_neutral_eV": {"from solid Se (P3_121) and black P": {"HSE06": 1.06, "r²SCAN+rVV10": 0.98, "rev-vdW-DF2": 0.9}, "with P from the monolayer itself": {"HSE06": 1.07, "r²SCAN+rVV10": 1.07, "rev-vdW-DF2": 1.0}}, "charge_with_the_Fermi_level_at_mid_gap": {"HSE06": "0", "screened hybrid": "0", "r²SCAN+rVV10": "0", "rev-vdW-DF2": "0"}, "charges_stable_within_the_gap": {"HSE06": [1, 0, -1], "screened hybrid": [1, 0, -1]}, "charge_transition_levels": [{"transition": "(+1/0)", "from_the_vacuum_eV": {"HSE06": -5.09, "screened hybrid": -5.18, "r²SCAN+rVV10": -5.15, "rev-vdW-DF2": -5.15, "r²SCAN+rVV10 with spin–orbit coupling": -5.15}, "above_the_valence_band_eV": {"HSE06": 0.37, "screened hybrid": 0.58, "r²SCAN+rVV10": 0.05, "rev-vdW-DF2": 0.01, "r²SCAN+rVV10 with spin–orbit coupling": 0.04}, "below_the_conduction_band_eV": {"HSE06": 1.23, "screened hybrid": 1.57, "r²SCAN+rVV10": 0.98, "rev-vdW-DF2": 0.77, "r²SCAN+rVV10 with spin–orbit coupling": 0.99}}, {"transition": "(0/-1)", "from_the_vacuum_eV": {"HSE06": -3.9, "screened hybrid": -3.95, "r²SCAN+rVV10": -4.05, "rev-vdW-DF2": -4.26, "r²SCAN+rVV10 with spin–orbit coupling": -4.05}, "above_the_valence_band_eV": {"HSE06": 1.56, "screened hybrid": 1.81, "r²SCAN+rVV10": 1.14, "rev-vdW-DF2": 0.9, "r²SCAN+rVV10 with spin–orbit coupling": 1.14}, "below_the_conduction_band_eV": {"HSE06": 0.03, "screened hybrid": 0.34, "r²SCAN+rVV10": -0.11, "rev-vdW-DF2": -0.12, "r²SCAN+rVV10 with spin–orbit coupling": -0.11}}], "agreement_of_the_methods": "HSE06, r²SCAN+rVV10 and rev-vdW-DF2 agree on the sign of the formation energy from the elements, and span 0.16 eV, or 15% of the largest. HSE06, screened hybrid, r²SCAN+rVV10 and rev-vdW-DF2 agree on its charge at mid-gap. From the vacuum, the 4 functionals' (+1/0) levels span 0.09 eV, or 6% of HSE06's gap. From the vacuum, the 4 functionals' (0/-1) levels span 0.36 eV, or 23% of HSE06's gap.", "states": [{"charge": 1, "method": "HSE06", "net_spin_μB": 0, "structure": "One Se lies 0.08 Å outwards from a site of P, with 3 P at 2.32 (×2) and 2.41 Å.", "Bader_charges_e": ["Se -0.17"], "one_electron_levels_in_the_gap_eV": {"HSE06": ["1.17: empty, 87% on P, 13% on Se", "1.49 (×2): empty, 90% on P, 10% on Se"], "r²SCAN+rVV10 with spin–orbit coupling": ["0.63 (×2): empty", "0.98 (×2): empty"]}, "charge_correction_eV": 0.61, "nearest_atoms": ["Se 0.00 0.00 1.18", "P 0.00 -0.93 -1.04", "P 1.75 1.53 1.14", "P -1.75 1.53 1.14", "P 3.31 -0.04 1.09", "P -3.31 -0.04 1.10"]}, {"charge": 0, "method": "HSE06", "net_spin_μB": 1, "structure": "One Se lies 0.40 Å outwards and 0.15 Å sideways from a site of P, with 2 P at 2.29 Å. From it, that site's other neighbours are 1 P at 3.10 Å.", "largest_moments_μB": ["P 0.48", "Se 0.11", "P 0.06", "P 0.06"], "Bader_charges_e": ["Se -0.25"], "one_electron_levels_in_the_gap_eV": {"HSE06": ["0.25: up, filled, 88% on P, 12% on Se", "1.33: down, empty, 93% on P, 7% on Se"], "r²SCAN+rVV10 with spin–orbit coupling": ["0.23: filled", "0.82: empty"]}, "nearest_atoms": ["Se 0.00 0.00 1.49", "P 1.76 1.45 1.29", "P -1.76 1.45 1.29", "P 0.00 -1.18 -1.38", "P 3.27 -0.17 1.12", "P -3.27 -0.17 1.12", "P 1.62 2.11 -0.84", "P -1.62 2.11 -0.84"], "next_states_found": [{"higher_by_eV": {"HSE06": 0.17}, "net_spin_μB": 1, "structure": "One Se lies 0.10 Å outwards and 0.23 Å sideways from a site of P, with 2 P at 2.28 and 2.30 Å. From it, that site's other neighbours are 1 P at 2.85 Å. The sheet bends by 0.1 Å across the cell."}]}, {"charge": -1, "method": "HSE06", "net_spin_μB": 0, "structure": "One Se lies 0.61 Å outwards and 0.22 Å sideways from a site of P, with 2 P at 2.28 Å. From it, that site's other neighbours are 1 P at 3.35 Å. The sheet bends by 0.1 Å across the cell.", "Bader_charges_e": ["Se -0.26"], "one_electron_levels_in_the_gap_eV": {"HSE06": ["1.02: filled, 94% on P, 6% on Se"], "r²SCAN+rVV10 with spin–orbit coupling": ["0.72 (×2): filled"]}, "charge_correction_eV": 0.62, "nearest_atoms": ["Se 0.00 0.00 1.68", "P 1.77 1.39 1.29", "P -1.77 1.39 1.29", "P 0.00 -1.21 -1.45", "P 3.25 -0.25 1.09", "P -3.25 -0.25 1.09", "P 1.60 2.00 -0.86", "P -1.60 2.00 -0.86"]}], "lowest_neutral_shapes_of_the_search": [{"method": "r²SCAN+rVV10, roughly, in the small cell", "above_the_lowest_eV": 0.0, "net_spin_μB": 1, "structure": "One Se lies 0.39 Å outwards and 0.15 Å sideways from a site of P, with 2 P at 2.29 Å. From it, that site's other neighbours are 1 P at 3.14 Å."}, {"method": "r²SCAN+rVV10, roughly, in the small cell", "above_the_lowest_eV": 0.15, "net_spin_μB": 1, "structure": "One Se lies 0.09 Å outwards and 0.21 Å sideways from a site of P, with 2 P at 2.28 and 2.32 Å. From it, that site's other neighbours are 1 P at 2.80 Å."}, {"method": "r²SCAN+rVV10, roughly, in the small cell", "above_the_lowest_eV": 0.57, "net_spin_μB": 1, "structure": "One P lies 0.78 Å inwards and 0.78 Å sideways from a site of P, with 2 P at 2.18 and 2.21 Å and 1 Se at 2.27 Å. One Se lies 1.08 Å outwards and 1.19 Å sideways from a site of P, with 2 P at 2.27 Å. From it, that site's other neighbours are 1 P at 4.31 Å. Those two sites are 2.21 Å apart, in one plane of atoms. The sheet bends by 0.2 Å across the cell."}, {"method": "r²SCAN+rVV10, roughly, in the small cell", "above_the_lowest_eV": 0.57, "net_spin_μB": 1, "structure": "One P lies 0.76 Å inwards and 0.93 Å sideways from a site of P, with 3 P at 2.24, 2.33 and 2.43 Å and 1 Se at 2.39 Å. One Se lies 1.19 Å outwards and 0.50 Å sideways from a site of P, with 2 P at 2.27 and 2.39 Å. From it, that site's other neighbours are 1 P at 3.82 Å. Those two sites are 2.20 Å apart, in one plane of atoms. The sheet bends by 0.3 Å across the cell."}], "run_times": ["r²SCAN+rVV10 single point in our DFT code (48 atoms): 12 s on 4 vCPUs (AMD EPYC).", "r²SCAN+rVV10 rough relaxations of the search, up to eight in turn, in our DFT code, 20 runs (48 atoms): 43 to 1,802 s each on 4 vCPUs (AMD EPYC, Intel Xeon).", "relaxations with a learned potential, and not DFT (48 atoms): 3 s on one shared H100.", "relaxations with the learned potential PET-MAD, and not DFT (48 atoms): 78 s on 16 vCPUs (Intel Xeon).", "r²SCAN+rVV10 single point in our DFT code, 5 runs (144 atoms): 32 to 66 s each on 16 vCPUs (AMD EPYC).", "r²SCAN+rVV10 relaxation in our DFT code, 13 runs (144 atoms): 98 to 482 s each on 16 vCPUs (AMD EPYC, Intel Xeon).", "HSE06 single point in our DFT code (144 atoms): 13 s on one H200.", "HSE06 relaxation in our DFT code, 8 runs (144 atoms): 13 to 28 s each on one H200.", "HSE06 search for a lower electronic state in our DFT code, 3 runs (144 atoms): 23 to 33 s each on one H200.", "r²SCAN+rVV10 search for a lower electronic state in our DFT code, 3 runs (144 atoms): 119 to 269 s each on 16 vCPUs (AMD EPYC).", "screened hybrid single point in our DFT code (144 atoms): 35 s on one H200.", "screened hybrid single point with a search for a lower electronic state in our DFT code, 3 runs (144 atoms): 45 to 80 s each on one H200.", "rev-vdW-DF2 single point in our DFT code (144 atoms): 20 s on 16 vCPUs (AMD EPYC).", "rev-vdW-DF2 relaxation with a search for a lower electronic state in our DFT code, 3 runs (144 atoms): 81 to 217 s each on 16 vCPUs (AMD EPYC).", "r²SCAN+rVV10 spin–orbit single point in our DFT code (144 atoms): 10 s on one H100.", "r²SCAN+rVV10 spin–orbit single point with a search for a lower electronic state in our DFT code, 3 runs (144 atoms): 10 to 22 s each on one H200."]}